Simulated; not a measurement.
{"formula": "Zr3RhPt2ZnIn2", "space_group": "Amm2", "property": "optical response and colour of a metal", "method": {"name": "r²SCAN", "program": "dft", "known_error": "In our tests on 21 metals, its reflectance near 633 nm missed the measured one by 4 percentage points in the median, but by 19 to 28 in copper, TiN and AuAl₂, and in an earlier test by 38 in VN."}, "notes": ["The spectrum is that of independent particles, without local fields or spin–orbit coupling. The free electrons' damping isn't calculated, but taken as 0.1 eV. The transitions between bands are smeared by 0.1 eV, and their lifetimes, which would smooth peaks and dips, are left out.", "A reflectance is a flat surface's at normal incidence, and the colour is that of its mirror reflection in daylight. They and ε are means over polarisations. The film is free-standing and has that mean ε, and the sunlight is AM1.5G. The sphere is far smaller than the wavelength, and a value for a range is a mean over photon energy.", "The lowest plasmon is taken as the first energy at which ε₁ rises through zero with an ε₂ under 2, or under 5 if that zero is sharp. The strongest peak of energy loss can lie far higher. Over 8 eV ε₁ often grazes zero, so the plasmon can be many eV wide, and another zero could have counted. Its energy hasn't been tested against measurement."], "values": {"unscreened_plasma_energy_of_free_electrons_eV": 3.0, "least_unscreened_plasma_energy_over_polarisations_eV": 1.69, "polarisation_of_plasmon_and_onset": "along a", "lowest_plasmon_eV": 13.41, "interband_onset_eV": null, "reflectance_percent": {"450 nm": 53, "550 nm": 53, "633 nm": 52, "650 nm": 51}, "permittivity_at_633_nm": {"ε1": 12, "ε2": 24}, "interband_ε2": {"0.5 eV": 61, "0.75 eV": 35, "1 eV": 23, "1.25 eV": 13, "1.5 eV": 19, "2 eV": 25, "3 eV": 17, "5 eV": 9.6}, "colour_CIELAB": {"L*": 78, "a*": -1, "b*": 0, "C*": 1}, "sunlight_absorbed_by_an_opaque_piece_percent": 47, "daylight_through_a_10_nm_film_percent": 18, "width_of_hyperbolic_range_eV": 0.0, "absorption_of_a_small_sphere_in_water_um2_per_um3": {"400 to 700 nm": 11, "700 to 1350 nm": 5.1}, "mean_interband_ε2_from_800_to_2500_nm": 27}, "structure": {"cell": {"a": 3.462, "b": 12.884, "c": 7.502}, "sites": [["Zr", "2a", 0, 0, 0], ["Zr", "4d", 0, 0.1885, 0.3835], ["Rh", "2a", 0, 0, 0.5634], ["Pt", "4e", 0.5, 0.1659, 0.0925], ["Zn", "2b", 0.5, 0, 0.3107], ["In", "4e", 0.5, 0.131, 0.725]], "relaxed_in": "r²SCAN", "starting_structure": "a calculated one from the Open Quantum Materials Database"}, "ground_state": {"method": "r²SCAN", "program": "dft", "energy_above_hull_meV_per_atom": 13, "magnetic_order": "none"}, "notes_on_the_results": {"notes": ["The free electrons' plasma energy is 3.00 eV (4.4 along a, 1.7 along b and 2.2 along c). The plasmon is given for light polarised along a, where the crystal conducts best. That polarisation's ε₁ first rises through zero at 1.25 eV, but with an ε₂ of 13 that is too damped to count as a plasmon. The lowest zero that is sharp, or has little loss, is the plasmon at 13.41 eV.", "Up to 8 eV, the mean ε₂ of the transitions between bands has a local peak of 25 at 2.2 eV. For light polarised along a, the ε₂ of the transitions between bands is already over 1 at 0.3 eV, the lowest energy that is looked at, so no onset is given. A clear window, in which it stays under 1 just above the plasmon, is looked for only where the plasmon lies under 5 eV.", "At 633 nm, depending on the polarisation, it reflects 50% along a, 54% along b and 53% along c, a contrast of 4 points.", "Between 0.5 and 5 eV, a small sphere of it in water absorbs with its most prominent peak at 1.19 eV, where its cross-section for each volume is 6.6 μm² per μm³ and ε is −4.0 + 13i for the polarisation that absorbs most. By 5 eV that cross-section has risen further, to 53. The sphere's plasmon needs ε₁ near −3.5 and a small ε₂.", "From 2.47 eV to 3.59 eV, ε₁ is negative for one polarisation and positive for another, and that is the widest of several such stretches. But to count as hyperbolic it has to be larger in size than ε₂ in both, and no such range is 0.05 eV wide. Within that stretch it comes nearest at 2.64 eV, where ε is 5.8 + 17i along a, −1.4 + 23i along b and −3.5 + 21i along c."]}, "run_times": {"this_property": ["r²SCAN single point with independent-particle optics (9 atoms, 396 k-points, 99-point k-mesh for the optics, 146 bands, k·p interpolation between the k-points): 1.9 min on 4 vCPUs (AMD EPYC)."]}}